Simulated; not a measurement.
{"formula": "Ba6P3ICl2", "space_group": "C2/m", "property": "orbital make-up of the electronic states", "method": {"name": "r²SCAN+rVV10, with Löwdin's projections of the states", "program": "our DFT code", "known_error": "In our tests on 61 crystals, our DFT code and VASP agreed within 0.05 eV on a centre and 1 point on a share nine times in ten, but another choice of orbitals often changes a share by 10 to 60% of itself, and typically moves a centre by 0.1 eV, or by 0.3 for an early metal's d and 0.7 for a metal's p."}, "notes": ["Our DFT code projects the states on free atoms' orbitals, made orthogonal by Löwdin's method, and our own script averages over energy, so counts and shares are approximate.", "A shell's centre is the mean energy of the middle 80% of its filled states, over all its element's atoms, and its marks are the means around their 10% and 90% points. Its count includes its share of the bonds, so a formally empty shell has one too.", "Energies are from the valence-band top, and states are counted down to −17 eV. A shell may have gaps between its marks, so its centre is a mean and needn't be a level. Weight in a distant band can pull a mark far out, and the centre too.", "The shares of the highest filled and the lowest empty state are means over any states that are degenerate with them. Those within 0.3 eV can differ, since a flatter band nearby can outweigh that state.", "The rest of the states lies in shells that aren't named, such as most elements' outer s, or in no orbital, as between the atoms. Most metals' empty p shells aren't projected on, so their neighbours' counts and shares take in part of that weight.", "The empty d shell of Ba is projected on for the shares, and not for the counts.", "The d shell of Ba is wide enough to take in part of the neighbours' states, so its weight in the filled states can be too high.", "These states are calculated without spin–orbit coupling, which would split Ba 5p and I 5p.", "The remaining notes are on the crystal's structure and ground state.", "The gap in r²SCAN+rVV10 is typically 20 to 30% too narrow, by our tests."], "values": {"filled_shells": {"Ba 5p": {"electrons_per_atom": 6.0, "centre_eV": -12.77, "lower_mark_eV": -13.1, "upper_mark_eV": -12.4}, "P 3p": {"electrons_per_atom": 5.0, "centre_eV": -0.34, "lower_mark_eV": -1.0, "upper_mark_eV": -0.1}, "I 5p": {"electrons_per_atom": 5.7, "centre_eV": -3.74, "lower_mark_eV": -4.1, "upper_mark_eV": -3.5}, "Cl 3p": {"electrons_per_atom": 5.8, "centre_eV": -4.4, "lower_mark_eV": -4.6, "upper_mark_eV": -4.3}}, "shares_within_0.3_eV_of_the_valence_band_top_percent": {"P 3p": 70, "Ba 5d": 25, "the rest": 5}, "shares_within_0.3_eV_of_the_conduction_band_bottom_percent": {"Ba 5d": 94, "P 3p": 1, "the rest": 4}, "shares_of_the_highest_filled_state_percent": {"P 3p": 72, "Ba 5d": 24, "Cl 3p": 2, "the rest": 3}, "shares_of_the_lowest_empty_state_percent": {"Ba 5d": 96, "the rest": 4}}, "structure": {"cell": {"a": 20.565, "b": 4.676, "c": 9.457, "beta": 104.13}, "sites": [["Ba", "4i", 0.1609, 0, 0.0984], ["Ba", "4i", 0.177, 0, 0.5689], ["Ba", "4i", 0.4934, 0, 0.7769], ["P", "2a", 0, 0, 0], ["P", "4i", 0.3341, 0, 0.6689], ["I", "2c", 0, 0, 0.5], ["Cl", "4i", 0.332, 0, 0.1649]], "relaxed_in": "r²SCAN+rVV10", "starting_structure": "a calculated one from the Alexandria database"}, "ground_state": {"method": "r²SCAN+rVV10", "program": "our DFT code", "energy_above_hull_meV_per_atom": 17, "magnetic_order": "none"}, "notes_on_the_results": {"notes": ["The highest energy at which Ba 5p holds most of the states is −12.25 eV, and the next band begins 4.45 eV above that."]}, "run_times": {"this_property": ["Our DFT code, r²SCAN+rVV10 single point with density of states, 2 runs (12 atoms, 108 k-points, 864-point k-mesh for the density of states): 40 to 75 s each on 16 vCPUs.", "Of these, the runs added for the analysis of the shells (methods run: r²SCAN+rVV10) used 20 vCPU-minutes.", "Of these, the runs added for the analysis of the band edges (methods run: r²SCAN+rVV10) used 11 vCPU-minutes.", "A calculation may also rest on runs that weren't added for it."]}}